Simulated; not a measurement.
{"formula": "Y4CuSe3", "space_group": "Cmmm", "property": "magnetic moments under pressure", "method": {"name": "r²SCAN, from cells of slightly less and more volume with the shape and atoms relaxed, at 0 K", "program": "dft", "known_error": "In our tests of r²SCAN on three strongly magnetic metals, the net moment's fall with pressure was within 12% of the measured one in two of them, but three times too small in YFe₂, and in 29 crystals whose d ln m/d ln V was 1 or more, another meta-GGA found no magnetic order in half, and typically differed by a factor of two in the rest."}, "caution": "The crystal's structure or ground state is in some doubt; see the notes after the results.", "structure": {"cell": {"a": 8.32, "b": 11.569, "c": 3.98}, "sites": [["Y", "4g", 0.2639, 0, 0], ["Y", "4j", 0, 0.2574, 0.5], ["Cu", "2c", 0.5, 0, 0.5], ["Se", "2d", 0, 0, 0.5], ["Se", "4e", 0.25, 0.25, 0]], "relaxed_in": "r²SCAN", "starting_structure": "a calculated one from the Alexandria database"}, "values": {"log_moment_slope_with_log_volume": null, "hydrostatic_bulk_modulus_GPa": 73.2}, "ground_state": {"method": "r²SCAN", "program": "dft", "energy_above_hull_meV_per_atom": 30, "magnetic_order": "ferromagnetic", "kind_of_order_is_decided_in_this_method": false}, "notes_on_the_results": {"notes": ["With 2% less and more volume (steps of 0.02 in ln V), and the shape and atoms relaxed, in the same magnetic order, the pressure changes by +1.53 and −1.40 GPa, which is a bulk modulus of 73.2 GPa. Each 1% of volume changes a by 0.34%, b by 0.35% and c by 0.31%.", "The moments are too weak for a slope, at 0.040 μB per atom. From the squeezed cell to the stretched one, the integral of the spin density's size is 0.041, 0.040 and 0.039 μB per atom.", "The remaining notes are on the crystal's structure and ground state.", "The magnetic order is undecided, since no order with opposed spins was tried. DFT often gives a metal weak moments that the real one lacks, so this one's may not be real."]}, "run_times": {"this_property": ["r²SCAN relaxation in a fixed cell, 8 runs (8 atoms, 432 k-points, spin-polarised): from 28 s (2 steps) to 74 s (3 steps) on 16 vCPUs, summing to 5.1 min."]}}